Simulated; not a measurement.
{"material": "A free film of tetragonal (P4₂/nmc) HfO2 with (101) faces, 5 layers of cations thick, at its crystal's own lattice, with 4 × (O added as a peroxide) on each face of the cell", "series": ["A free film of tetragonal (P4₂/nmc) HfO2 with (101) faces, 5 layers of cations thick, at its crystal's own lattice, with both faces ended alike. What changes is the ending.", "A free film of HfO2 with faces that come from the fluorite cube's {111}, 5 layers of cations thick, at its crystal's own lattice, with 4 × (O added as a peroxide) on each face of the cell. What changes is the phase and its face.", "A free film of tetragonal (P4₂/nmc) HfO2 with (101) faces, 5 layers of cations thick, at its crystal's own lattice, with n × (O added as a peroxide) on each face of the cell. What changes is the number n.", "A free film of a compound in the phase tetragonal (P4₂/nmc) with (101) faces, 5 layers of cations thick, at its crystal's own lattice, with 4 × (O added as a peroxide) on each face of the cell. What changes is the compound."], "method": "Plane-wave PAW DFT in VASP 6.6.1, with static nuclei and a 600 eV cutoff, on a neutral periodic film of Hf20O48 with 14 Å of vacuum and a dipole correction. It was cut from the crystal's r²SCAN+rVV10 structure (indexed on a cell of 3.565, 3.565 and 5.157 Å at 90.0°, 90.0° and 90.0°), with a face of 7.131 × 7.212 Å at 60.4°. Energies are on a 1×2 k-mesh that is shifted off Γ. Levels are on a 2×2 one with Γ, which can miss a band's edge, and so are HSE06's energies, as differences from r²SCAN+rVV10's. One-shot HSE06 is HSE06's energy and levels on r²SCAN+rVV10's orbitals, without self-consistency. There is no vibrational energy, substrate or electrode. The learned potential PET-MAD, with an electrostatic term of ours, relaxed 561 arrangements of a face on 1 cut of the crystal, with the inside held, and then 64 whole films. It also relaxed 20 starts made from the forms that like films take at another thickness or strain, in a smaller cell or in a like compound. This film comes from such a start. With steps from PET-MAD, r²SCAN+rVV10 relaxed 10 structures, and this is the lowest that keeps the phase. The others ended +0.03, +0.11, -0.12, +0.20, -0.23, -0.55, -0.55, -0.68 and -0.96 eV from it. One that only DFT keeps may have little or no barrier against leaving its phase. No larger cell was searched, and no other phase unless this film or a like one fell into it. Every atom was free, with no symmetry. The other functionals' values are single points on that structure and on its crystal's. By our own marks, a film keeps its phase if at most a twentieth of its middle layers' bonds break, as few are new, and as vectors they lie within 0.3 Å of the crystal's on average, and keep 40% of the differences between their lengths. A bond that moves by over 1.2 Å counts as broken.", "known_errors": ["We have no measured energy for this sort of ending.", "The crystals' ionisation energies in HSE06, one-shot or self-consistent, against 9 from photoemission on oxides and GaN: 7% off on average (our mark is 10%), and 3 are too large in size; the changes between them are 71% off (mark 50%), and 24 of 27 go the right way. This missed our marks.", "A search with twice the effort, from another seed, found a lower form, by over 0.02 J/m², in 3 of 34 films with an ending or moved ions that keep their phase. The largest gain was 0.09 J/m², or 8% of their mean surface energy.", "The records give the forms so found, but a film with no such start may have missed as much.", "In PBEsol, Quantum ESPRESSO's energies for each area differ from VASP's by 1.1% on average, in 82 of our bare films.", "On average over the 348 of our bare HfO2 films that had both, one-shot HSE06 differs from self-consistent HSE06 by 0.3% in the energy for each area, +0.05 eV (+0.6%) in the ionisation energy and +0.13 eV (+2.5%) in the gap.", "Another code, our DFT code, with its own PAW files, puts the polar, antipolar and tetragonal crystals' r²SCAN+rVV10 energies over the monoclinic's within 2.1 meV per cation of VASP's, and within 3.5%."], "doubts": ["Some of these results are doubtful; see the notes after them."], "thickness_at_the_crystal's_density_nm": 1.47, "r²SCAN+rVV10_phase": "Of the 64 bonds that its middle has as cut, it has broken 0, and it has made 0 new. As vectors they lie 0.11 Å from the crystal's, and have 106% of the differences between their lengths. The coordination there is 6.8. So it keeps its phase. It is only metastable, as another film that was found lies 0.96 eV a cell (48 meV per cation) lower in r²SCAN+rVV10, at the same lattice. Of the 64 bonds that that one's middle has as cut, it has broken 8, and it has made 0 new. As vectors they lie 0.41 Å from the crystal's, and have 154% of the differences between their lengths. The coordination there is 6.0. So it has left its phase, as it was cut. Of the compound's crystals that we calculated, each turned and strained to fit, the nearest to its middle is monoclinic (P2₁/c), with the atoms a root-mean-square 0.26 Å off, and the next is non-polar orthorhombic (Pbcn), at 0.27 Å. That is no close fit.", "energies": {"about": "The film's energy over that of its crystal and the gases, for the area of its two faces, so it's their mean. The cell takes up 4 O2, as free molecules at 0 K.", "surface_energy_J_per_m2": {"r²SCAN+rVV10": 2.308, "r²SCAN": 2.201, "PBEsol": 1.906, "LDA": 1.709, "one-shot HSE06": 2.284, "spread_as_percent_of_the_main_value": 26}, "the_compound's_usual_phase": "monoclinic (P2₁/c)", "the_film's_energy_over_that_phase's_crystal_and_the_gases_meV_per_cation": {"r²SCAN+rVV10": 771.7, "r²SCAN": 761.6, "PBEsol": 666.6, "LDA": 591.3, "one-shot HSE06": 792.7}, "its_own_crystal's_part_of_that_meV_per_cation": {"r²SCAN+rVV10": 127.8, "r²SCAN": 147.5, "PBEsol": 134.8, "LDA": 114.6, "one-shot HSE06": 155.5}, "coverage": "8.95 × (O added as a peroxide) per nm²", "energy_of_the_change_from_the_bare_film_eV": {"for": "each (O added as a peroxide)", "r²SCAN+rVV10": 0.524, "r²SCAN": 0.618, "PBEsol": 0.463, "LDA": 0.161, "one-shot HSE06": 0.754, "methods_agree_on_the_sign": "yes"}}, "r²SCAN+rVV10_stress": {"about": "The film's stress beyond its crystal's, as the mean of its two faces. It's positive where a face would shrink, and x is along the cell's first axis.", "surface_stress_N_per_m": {"xx": 1.75, "yy": 0.53, "xy": 0.02}}, "levels_eV": {"the_top's_vacuum_over_the_bottom's": {"r²SCAN+rVV10": 0.01, "r²SCAN": 0.01, "PBEsol": 0.01, "LDA": 0.01}, "about_the_edges": "Against the vacuum beside each face. The film's own edges are its last filled and first empty levels, wherever in the film they lie. The crystal's edges are those of the bulk, placed by the mean potential at the middle layers' cations, so they leave out surface states and confinement.", "the_film's_own_edges": {"r²SCAN+rVV10": {"top": {"ionisation_energy": 7.74, "electron_affinity": 4.15}, "bottom": {"ionisation_energy": 7.72, "electron_affinity": 4.14}, "gap": 3.58}, "one-shot HSE06": {"top": {"ionisation_energy": 8.63, "electron_affinity": 3.54}, "bottom": {"ionisation_energy": 8.61, "electron_affinity": 3.52}, "gap": 5.09}}, "the_crystal's_edges": {"r²SCAN+rVV10": {"top": {"ionisation_energy": 8.22, "electron_affinity": 3.04}, "bottom": {"ionisation_energy": 8.21, "electron_affinity": 3.03}, "gap": 5.18}, "one-shot HSE06": {"top": {"ionisation_energy": 8.93, "electron_affinity": 2.58}, "bottom": {"ionisation_energy": 8.91, "electron_affinity": 2.57}, "gap": 6.35}}, "change_in_the_crystal's_ionisation_energy_from_the_bare_film_as_the_faces'_mean": {"r²SCAN+rVV10": 0.53, "one-shot HSE06": 0.54, "methods_agree_on_the_sign": "yes"}, "a_triplet's_energy_over_this_state_in_r²SCAN+rVV10": "about 3.2. "}, "r²SCAN+rVV10_structure": {"about": "Coordinations are Hoppe's effective ones, with their weighted bond lengths. An anion's charge is Bader's, with its hydrogens'. A face's anions are those down to 1.2 Å under its outer layer of cations.", "space_group_within_0.05_A": "P1", "its_cut_leaves_two_like_faces": true, "the_crystal": {"coordination": 6.8, "bond_A": 2.143, "bader_charge_e": 2.68, "anions": ["8 O on 4 cations at 2.21 Å, -1.34 e"]}, "layers_of_cations_from_the_top": {"coordination": [7.2, 6.6, 6.8, 6.6, 7.2], "bond_A": [2.14, 2.141, 2.145, 2.143, 2.141], "bader_charge_e": [2.64, 2.67, 2.68, 2.67, 2.64]}, "spacings_between_them_A": [3.093, 2.959, 2.957, 3.093], "their_changes_from_the_crystal's_percent": [5.5, 0.9, 0.8, 5.5], "each_face's_anions_and_any_foreign_ones_inside": {"top": ["2 O on 3 cations at 2.10 Å, -1.30 e", "2 O on 4 cations at 2.21 Å, -1.34 e", "7 O of a peroxide on 2 cations at 2.16 Å, -0.67 e", "1 O of a peroxide on 3 cations at 2.27 Å, -0.71 e"], "bottom": ["2 O on 3 cations at 2.10 Å, -1.30 e", "2 O on 4 cations at 2.20 Å, -1.35 e", "7 O of a peroxide on 2 cations at 2.17 Å, -0.67 e", "1 O of a peroxide on 3 cations at 2.27 Å, -0.71 e"]}, "cell_A": [[7.131, 0.0, 0.0], [3.565, 6.269, 0.0], [0.0, 0.0, 29.2]], "fractional_positions": {"O": "0.3259 0.7033 0.7603; 0.5164 0.1656 0.7593; 0.9626 0.5007 0.7510; 0.5059 0.9685 0.7501; 0.5355 0.5160 0.7490; 0.9626 0.6980 0.7383; 0.9608 0.0868 0.7169; 0.2627 0.2076 0.6978; 0.6290 0.7364 0.6789; 0.5783 0.2960 0.6788; 0.2266 0.6861 0.6724; 0.0899 0.3726 0.6708; 0.7919 0.9419 0.6362; 0.2655 0.9707 0.6331; 0.8045 0.3894 0.6256; 0.3141 0.3998 0.6052; 0.9376 0.6163 0.5830; 0.4522 0.6381 0.5783; 0.4938 0.0383 0.5719; 0.9786 0.0496 0.5719; 0.6233 0.2776 0.5311; 0.1171 0.2775 0.5290; 0.1486 0.7076 0.5227; 0.6584 0.7149 0.5171; 0.2910 0.9317 0.4847; 0.7898 0.9430 0.4772; 0.3245 0.3731 0.4718; 0.8220 0.3704 0.4696; 0.9568 0.5975 0.4287; 0.4563 0.6099 0.4287; 0.4816 0.0289 0.4202; 0.0136 0.0200 0.4202; 0.6373 0.2481 0.3947; 0.1228 0.2618 0.3749; 0.1592 0.6806 0.3675; 0.6621 0.7063 0.3649; 0.3882 0.2797 0.3295; 0.8374 0.9633 0.3280; 0.2933 0.9123 0.3223; 0.8012 0.3526 0.3220; 0.3958 0.4452 0.3027; 0.9747 0.5628 0.2840; 0.5836 0.9538 0.2628; 0.9803 0.1265 0.2527; 0.4024 0.6826 0.2505; 0.3865 0.1500 0.2496; 0.6097 0.4847 0.2416; 0.9502 0.9453 0.2397", "Hf": "0.2829 0.4673 0.7230; 0.7320 0.9771 0.7062; 0.2885 0.9091 0.7028; 0.7874 0.4110 0.6983; 0.6311 0.7548 0.6054; 0.1426 0.7404 0.6020; 0.6370 0.2372 0.6014; 0.1302 0.2584 0.5979; 0.4700 0.5800 0.5014; 0.9698 0.0756 0.5007; 0.4767 0.0663 0.5004; 0.9712 0.5752 0.4987; 0.3135 0.3940 0.4028; 0.8021 0.4061 0.3994; 0.8111 0.9088 0.3984; 0.3139 0.8927 0.3956; 0.1253 0.2384 0.3025; 0.1232 0.7438 0.2975; 0.6371 0.6725 0.2949; 0.6744 0.1835 0.2777"}}, "notes_on_the_results": {"doubts": ["Any faces with which it leaves its phase are passed over, so its faces needn't be those that it has at other thicknesses.", "The bare film that its change counts from is only metastable, 0.09 J/m² over one that has left the phase, in r²SCAN+rVV10.", "No barrier towards the lower film was calculated, so this one may only rest on a shoulder on the way there."]}, "run_times": ["a crystal's r²SCAN+rVV10 relaxation in VASP, with steps from PET-MAD, 6 runs (12 atoms): 264 to 519 s each on 8 vCPUs (AMD EPYC).", "a search of the faces with the learned potential PET-MAD, 5 runs (60 to 68 atoms): 212 to 416 s each on 16 vCPUs (AMD EPYC, Intel Xeon).", "a film's r²SCAN+rVV10 relaxation in VASP, with steps from PET-MAD, 14 runs (60 to 68 atoms): 738 to 2,295 s each on 16 vCPUs (AMD EPYC, Intel Xeon).", "relaxations with the learned potential PET-MAD, 5 runs (60 to 68 atoms): 54 to 164 s each on 8 vCPUs (AMD EPYC, Intel Xeon).", "a film's single points in VASP, in r²SCAN+rVV10, r²SCAN, PBEsol and the LDA, with Bader's charges by critic2, 2 runs (60 to 68 atoms): 1,076 to 1,176 s each on 16 vCPUs (AMD EPYC, Intel Xeon).", "a film's r²SCAN+rVV10 single point in VASP, as a triplet (68 atoms): 2,211 s on 16 vCPUs (Intel Xeon).", "a film's one-shot HSE06 single point in VASP, after one in r²SCAN+rVV10, 2 runs (60 to 68 atoms): 1,180 to 1,431 s each on 16 vCPUs (AMD EPYC).", "a crystal's single points in VASP, in r²SCAN+rVV10, r²SCAN, PBEsol and the LDA, with Bader's charges by critic2, 2 runs (12 atoms): 244 to 288 s each on 8 vCPUs (AMD EPYC).", "a crystal's one-shot HSE06 single point in VASP, after one in r²SCAN+rVV10, 3 runs (12 atoms): 135 to 234 s each on 8 vCPUs (AMD EPYC).", "a crystal's r²SCAN+rVV10 relaxation in VASP, with steps from PET-MAD, 3 runs (12 to 24 atoms): 415 to 482 s each on 16 vCPUs (AMD EPYC).", "a crystal's single points in VASP, in r²SCAN+rVV10, r²SCAN, PBEsol and the LDA, with Bader's charges by critic2 (12 atoms): 176 s on 16 vCPUs (AMD EPYC).", "a molecule's r²SCAN+rVV10 relaxation in VASP, with steps from PET-MAD, and its single points in the other functionals (2 atoms): 832 s on 16 vCPUs (AMD EPYC)."]}